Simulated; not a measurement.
{"formula": "YRhSn2", "space_group": "Cmcm", "property": "electric field gradients and quadrupole couplings", "method": {"name": "r²SCAN", "program": "dft", "known_error": "In our tests on 74 crystals, 83 quadrupole couplings of various elements lay typically 10% from the measured ones, and within 25% four times in five, though small ones can be far off."}, "notes": ["The gradients are for atoms at rest. Vzz is the tensor's principal value of largest size.", "Spin–orbit coupling is left out, which can move the gradients at and beside Sn. In our tests it moved some heavy elements' by next to nothing, and Bi's in Bi₂Se₃ by over half."], "caution": "Some of these results are doubtful; see the notes after them.", "values": {"sites": {"Y": {"Vzz_1e21_V_per_m2": -4.06, "asymmetry": 0.72}, "Rh": {"Vzz_1e21_V_per_m2": 4.25, "asymmetry": 0.61, "Vzz_axis": "along c"}, "Sn": {"Vzz_1e21_V_per_m2": 14.5, "asymmetry": 0.57}}}, "structure": {"cell": {"a": 4.399, "b": 10.888, "c": 7.269}, "sites": [["Y", "4c", 0, 0.0714, 0.25], ["Rh", "4c", 0, 0.8006, 0.25], ["Sn", "8f", 0, 0.3592, 0.0421]], "relaxed_in": "r²SCAN", "starting_structure": "a calculated one from the Alexandria database"}, "ground_state": {"method": "r²SCAN", "program": "dft", "energy_above_hull_meV_per_atom": 5, "magnetic_order": "none"}, "notes_on_the_results": {"notes": ["At Rh, a coarser mesh of k-points changes the gradient by 6%.", "By Löwdin's projections, Rh's d orbitals hold 8.50 electrons, and dxy + dx²−y² − (dxz + dyz)/2 − dz² is +0.09, with z along the axis of Vzz. These counts move charge from anions to cations, so they compare only between sites with like neighbours, and to about 0.03 electron. A positive imbalance makes Vzz more positive, but uneven p orbitals, which aren't counted, often outweigh it.", "At Y and Sn, a coarser mesh of k-points may change the gradient by up to a quarter, or by 0.04 × 10²¹ V/m² where it is small."]}, "run_times": {"this_property": ["r²SCAN single point with electric field gradients, 2 runs (8 atoms): 13 s (1,080 k-points) and 21 s (2,240 k-points) on 16 vCPUs (AMD EPYC).", "r²SCAN single point (8 atoms, 540 k-points): 26 s on 4 vCPUs (AMD EPYC).", "Together these used 11 vCPU-minutes."]}}